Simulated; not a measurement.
{"formula": "Mg6ZrO8", "space_group": "Fm-3m", "property": "large polarons", "method": {"name": "r²SCAN, by Fröhlich's model and Feynman's solution of it, from the band masses, the Born charges and the vibrations at Γ", "program": "dft", "known_error": "In our tests on six simple semiconductors and halides, the electrons' coupling lay within 20% of the value that follows from measurements in five (listed by Devreese, arXiv:cond-mat/0004497) and was half of it in CuCl (whose measured phonon we took from memory), and holes, edges of d or f bands and compounds of Pb, Bi or Po weren't tested."}, "notes": ["Masses are in electron masses, at the polar phonons' energy from each band edge, and α is the Fröhlich coupling. The model leaves out short-range forces, which can trap a carrier whatever its α.", "Here k is in the reciprocal vectors of the cell that is given.", "The remaining notes are on the crystal's structure and ground state.", "The gap in r²SCAN is typically 20 to 30% too narrow, by our tests."], "values": {"electron_frohlich_coupling": 1.89, "electron_polaron_binding_meV": 157, "electron_polaron_mass_m_e": 0.57, "hole_frohlich_coupling": null, "hole_polaron_binding_meV": null, "hole_polaron_mass_m_e": null, "mean_longitudinal_polar_phonon_meV": 81}, "structure": {"cell": {"a": 8.577}, "sites": [["Mg", "24d", 0, 0.25, 0.25], ["Zr", "4a", 0, 0, 0], ["O", "8c", 0.25, 0.25, 0.25], ["O", "24e", 0.2404, 0, 0]], "relaxed_in": "r²SCAN", "starting_structure": "a guess, made by putting other elements into a structure that a learned potential had relaxed, and scaling its cell"}, "ground_state": {"method": "r²SCAN", "program": "dft", "energy_above_hull_meV_per_atom": 139, "magnetic_order": "none"}, "notes_on_the_results": {"notes": ["ε∞ is 3.19 and ε₀ is 12.2, and 1/ε∞ − 1/ε₀, as a mean over directions, is 0.231. The longitudinal polar modes that screen most lie between 67 and 88 meV.", "Electrons, at Γ: the conductivity mass is 0.39, and α uses ⟨√m⟩² = 0.39. Summed over the polar modes, α is 1.89, and with a mean phonon of 81 meV the length √(ħ/2mω) is 11.0 Å. The polaron is bound by 157 meV, and its mass is 0.57.", "Holes, at a point near k = (0.39, 0.39, 0.03): the conductivity mass is 3.3, and α uses ⟨√m⟩² = 4.2. Summed over the polar modes, α is 6.20, and with a mean phonon of 81 meV the length √(ħ/2mω) is 3.3 Å. The polaron is bound by 564 meV, and its mass is 80. With the band's anisotropy, the coupling adds to the polaron's mass, to first order, as α = 9.86 would in a round band. By direction and band, the masses run from about 1.1 to 40 or more, so one mass stands for them only roughly. The polaron's binding and mass are unsure, since so strongly coupled a carrier may well trap itself and hop, which a large polaron's model doesn't describe. None of these numbers for the holes counts as a value, since in some directions their band turns back short of the energy at which its mass is fitted, so that the fitted masses jump from one direction to the next.", "Each band within 0.12 eV of an edge is calculated out to 0.4 Å⁻¹ from it, and interpolated smoothly between the calculated directions. The conductivity mass is from the carriers' mean squared speed in those bands, by Boltzmann's weights. Their kT is set to two fifths of the phonons' energy, so that a parabolic band's current would be carried at that energy.", "For the coupling and the range of masses, a band is taken as a parabola in each direction, which understates α and the polaron's mass where it flattens further out. Where it doesn't reach the phonons' energy, the parabola is fitted where it comes nearest to that, and is rough. In the coupling, a split-off band counts by its Boltzmann factor at 300 K, or is left out if it's over 0.04 eV away and flat in some direction. A polaron's mass is the conductivity mass times the factor that Feynman's whole solution gives for the ellipsoid that best fits its band."]}, "run_times": {"this_property": ["r²SCAN DFPT Γ-point phonons, permittivity and Born charges with their ground state (15 atoms, 4×4×4 k-mesh, further k-points of its own for the field's response): 17 s on 16 vCPUs (AMD EPYC).", "r²SCAN single point with band energies, 2 runs (15 atoms, 4×4×4 k-mesh): 5 s (bands at 1 k-point) and 8 s (bands at 49 k-points) on 4 vCPUs (AMD EPYC).", "r²SCAN single point with band energies (15 atoms, 4×4×4 k-mesh, bands at 204 k-points): 12 s on 16 vCPUs (AMD EPYC).", "Together these used 8.6 vCPU-minutes."]}}